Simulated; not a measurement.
{"formula": "WOF3", "space_group": "P2_12_12_1", "property": "altermagnetism and spin splitting", "method": {"name": "r²SCAN+U (U = 3 eV on W)", "program": "dft", "known_error": "Its classing of a given order agreed with a second analysis for all 137 antiferromagnets in our tests, and r²SCAN overstated the largest splitting by 40% in the one metal that we set against photoemission (Yang et al., arXiv:2405.12575)."}, "notes": ["In the calculated order, spins are parallel out to 3.75 Å, and opposed in all of the W–W pairs at 3.91 Å and in half at 4.93 Å. The real crystal's pattern can be another.", "The remaining notes are on the crystal's structure and ground state.", "The gap in r²SCAN+U may be too narrow, but a U on Mo or W can also open a gap in a crystal that is really a metal.", "The magnetic orders were compared without spin–orbit coupling, which is strong on W, and can change which is lowest.", "r²SCAN+U can choose the wrong magnetic order, or give one to a crystal that really has none.", "A U can give moments to a compound with one d electron that really has none, as it does the metal SrVO₃, and VO₂, whose ions really pair."], "structure": {"cell": {"a": 5.103, "b": 5.556, "c": 9.226}, "sites": [["W", "4a", 0.1521, 0.1273, 0.1424], ["O", "4a", 0.0152, 0.3785, 0.2418], ["F", "4a", 0.0287, 0.898, 0.7407], ["F", "4a", 0.1714, 0.6447, 0.4978], ["F", "4a", 0.2606, 0.8948, 0.0098]], "relaxed_in": "r²SCAN+U (U = 3 eV on W)", "starting_structure": "a calculated one from the Alexandria database"}, "values": {"is_altermagnet": true, "largest_spin_moment_within_a_sphere_μB": 0.42, "wave_type": "d", "mean_splitting_in_the_top_1_eV_of_filled_states_eV": 0.001, "mean_splitting_in_the_bottom_1_eV_of_empty_states_eV": 0.004, "largest_splitting_in_those_filled_states_eV": 0.003, "is_clearly_below_other_sorts_of_order": true, "best_other_order_less_best_altermagnet_meV_per_magnetic_atom": 1.6}, "ground_state": {"method": "r²SCAN+U", "program": "dft", "energy_above_hull_meV_per_atom": 0, "magnetic_order": "antiferromagnetic"}, "notes_on_the_results": {"notes": ["It is an altermagnet, of d-wave type. No translation or inversion takes one spin's atoms to the other's, but a twofold screw rotation does. So the two spins' bands are split, with a sign that changes across two surfaces through Γ. Of the orders that were searched, the best that isn't an altermagnet lies 1.6 meV per W higher. That compares the best order of each sort on the structure and k-points of the search's rougher runs, and so leaves out what each gains by relaxing. An order that alternates from cell to cell is no altermagnet. For each of the 7 distinct ways to double the cell, the one that is most like this order was also run, with no atom moved from this order's own relaxed structure. The lowest of those, which alternates across the (100) planes, lies 1.6 meV per W higher. The energy that is given for the best other order counts the lowest of the doubled cells too.", "The splittings leave out spin–orbit coupling, and are between each band and the same band of the other spin at its k-point. A mean splitting is over a mesh of 251 k-points that is skewed to keep off the planes where symmetry allows no splitting. Bands are paired in order of energy, which understates a splitting where they cross. Spin–orbit coupling can quench or turn the moments of W, so the real order is unsure."]}, "run_times": {"this_property": ["r²SCAN+U single point with band energies (20 atoms, 168 k-points, bands at 125 k-points, spin-polarised): 55 s on 16 vCPUs (AMD EPYC).", "r²SCAN+U single point, 8 runs (spin-polarised): from 20 s (20 atoms, 96 k-points) to 63 s (40 atoms, 48 k-points) on 16 vCPUs (AMD EPYC), summing to 5.3 min.", "Together these used 1.7 vCPU-hours."]}}